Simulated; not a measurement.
{"formula": "La7Y5Nb4O28", "space_group": "Pm", "property": "refractive index and optical absorption", "method": {"name": "r²SCAN by independent particles, moved to HSE06's gap, without excitons, local fields, phonons or spin–orbit coupling", "program": "dft", "known_error": "In our tests on 54 crystals with direct gaps over 1.2 eV, it missed the refractive index measured below the gap by 3% on average, while Abbe numbers were about a quarter too high, and absorption near the edge was often only half the measured."}, "notes": ["r²SCAN misplaces the f levels of La, so the transitions from or to them are unreliable.", "The onsets share the error of HSE06's gap. In our tests on 35 oxides of early transition metals to which it gave over 4 eV, HSE06's gap was always wider than the measured one, mostly an edge of absorption, by 1.0 eV on average.", "Coordinates of k are in the reciprocal axes of the conventional cell.", "The remaining notes are on the crystal's structure and ground state.", "In a wide-gap oxide of Ti, V, Nb, Ta, Mo or W, the gap in r²SCAN is typically 0 to 15% below the measured edge of absorption, by our tests."], "values": {"refractive_index_at_long_wavelengths": 2.07, "electronic_permittivity": 4.27, "refractive_index_at_589_nm": 2.11, "refractive_index_at_589_nm_by_polarisation": {"along b": 2.08, "nearly perpendicular to the bc plane": 2.12, "at 3° from c": 2.14}, "birefringence_at_long_wavelengths": 0.052, "birefringence_at_589_nm": 0.058, "abbe_number": 32, "onset_of_direct_absorption_at_1_per_μm_eV": 4.84, "onset_above_band_gap_eV": 0.37, "onset_of_direct_absorption_at_10_per_μm_eV": 5.11, "direct_absorption_at_589_nm_per_μm": 0, "efficiency_of_an_ideal_solar_cell_0.5_μm_thick_by_direct_absorption_percent": 0.0}, "structure": {"cell": {"a": 6.581, "b": 7.7, "c": 12.609, "beta": 100.09}, "sites": [["La", "1a", 0, 0, 0], ["La", "1a", 0.2392, 0, 0.7635], ["La", "1a", 0.5055, 0, 0.4957], ["La", "2c", 0.2208, 0.2531, 0.2497], ["La", "2c", 0.7236, 0.2558, 0.749], ["Y", "1a", 0.7367, 0, 0.2625], ["Y", "1b", 0.2059, 0.5, 0.7298], ["Y", "1b", 0.4348, 0.5, 0.4953], ["Y", "1b", 0.7061, 0.5, 0.2293], ["Y", "1b", 0.9402, 0.5, 0.9978], ["Nb", "2c", 0.4743, 0.2544, 0.9992], ["Nb", "2c", 0.9686, 0.2554, 0.4946], ["O", "1a", 0.0167, 0, 0.1879], ["O", "1a", 0.3995, 0, 0.9713], ["O", "1a", 0.4332, 0, 0.3113], ["O", "1a", 0.5305, 0, 0.6823], ["O", "1a", 0.8955, 0, 0.4694], ["O", "1a", 0.9208, 0, 0.8152], ["O", "1b", 0.0044, 0.5, 0.1752], ["O", "1b", 0.068, 0.5, 0.525], ["O", "1b", 0.4301, 0.5, 0.314], ["O", "1b", 0.5023, 0.5, 0.6726], ["O", "1b", 0.5697, 0.5, 0.0363], ["O", "1b", 0.9325, 0.5, 0.8165], ["O", "2c", 0.0594, 0.2312, 0.6541], ["O", "2c", 0.1974, 0.2891, 0.0324], ["O", "2c", 0.2542, 0.232, 0.4573], ["O", "2c", 0.3806, 0.2903, 0.8423], ["O", "2c", 0.5747, 0.2164, 0.1545], ["O", "2c", 0.6925, 0.2919, 0.5261], ["O", "2c", 0.7579, 0.2367, 0.9589], ["O", "2c", 0.8749, 0.2811, 0.3379]], "relaxed_in": "r²SCAN", "starting_structure": "a guess, made by putting other elements into another crystal's structure, and relaxing or resizing it with learned potentials"}, "ground_state": {"method": "r²SCAN", "program": "dft", "energy_above_hull_meV_per_atom": 0, "magnetic_order": "none"}, "notes_on_the_results": {"notes": ["Every transition is moved up by 1.03 eV, which makes the least direct gap 4.54 eV, as in HSE06. The band gap in HSE06 is 4.47 eV, and without phonons nothing is absorbed between the two. The calculated cell is nearly 2 copies of a smaller one, whose bands it folds together, so the least direct gap here may be an indirect gap of that smaller cell.", "The transition across r²SCAN's least direct gap, at the zone-boundary point k = (0.5, 0, −0.5) in this cell's folded zone, is forbidden or nearly so: its Kane energy 2|p|²/m is under 0.01 eV. The first transition at that point whose mean Kane energy is 1 eV or more lies 0.59 eV higher.", "Some polarisation reaches 1 per μm at 4.80 eV, and at 4.92 eV all of them do, a spread of 0.12 eV. The first polarisation lies along b and the last at 35° from c, 90° apart.", "Up to 12 eV, the mean ε₂, smoothed by 0.1 eV, has peaks of 4.6 at 6.0 eV and 5.9 at 10.6 eV.", "The remaining notes are on the crystal's structure and ground state.", "The crystal's relaxation began in space group P1 with 44 atoms in the primitive cell, and ended within 0.03 Å of the higher symmetry of space group Pm."]}, "run_times": {"this_property": ["HSE06 single point with band energies (44 atoms, 12 k-points, bands at 7 k-points): 76 s on 32 vCPUs (AMD EPYC).", "r²SCAN single point with independent-particle optics (44 atoms, 30 k-points, 438 bands, k·p interpolation between the k-points): 2.7 min on 16 vCPUs (AMD EPYC).", "r²SCAN single point with independent-particle optics (44 atoms, 30 k-points, 1 k-point for the optics, 205 empty bands): 72 s on 16 vCPUs (AMD EPYC).", "Together these used 1.7 vCPU-hours."]}}